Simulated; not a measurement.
{"material": "amorphous Al₀.₆Si₀.₄O₁.₇ on GaAs", "family": "amorphous insulators on silicon, germanium and other cubic channels", "design": {"channel": "GaAs", "host": "Al", "guest": "Si", "share": 0.4, "nitrogen": 0}, "what": "one periodic stack of amorphous Al₀.₆Si₀.₄O₁.₇ and GaAs(001), with two interfaces", "formula": "Al34Ga48As40O109Si23", "method": "A stack is periodic, with two abrupt interfaces on GaAs(001), and has no native oxide, interlayer, hydrogen or fixed charge. Both of the channel's faces end in Ga. The insulator has just enough extra anions to take the electrons of the faces' cut bonds. The insulator was melted and quenched between the faces by the learned potential PET-MAD, with every mass set to 25 u, under restraints that keep the channel whole, its back bonds free of anions, the anions apart and the film unpolarised. Then r²SCAN relaxed it for up to about eight steps at one k-point, with the channel's inner planes held, and lined up the two sides by the potentials at their atoms. The insulator's edges are medians over 6 cells of the glass alone, which PET-MAD quenched and r²SCAN relaxed. They are from PBE0 with 1/ε∞ of exact exchange, in one snapshot of PET-MAD's zero-point and 300 K vibrations. The channel's edges are HSE06's at r²SCAN's lattice, with the valence edge raised as spin–orbit coupling raises r²SCAN's. The code is our DFT code, but for the channel's lattice and spin–orbit shift and the glass's ε∞, which are VASP's.", "check_against_measurements": {"summary": "This method failed its check, against internal photoemission from one group on 12 channels and photoemission from seven groups on silicon. Between channels, a change in the insulator's conduction edge over the channel's valence edge was 0.68 eV off (root mean square), where 0.5 was allowed and predicting no change gives 0.70. A change of insulator was 0.69 eV off for electrons, against 0.64, and 0.87 for holes, against 0.92. Without silica, both were about twice as far off as predicting no change. Against internal photoemission, the conduction edges of insulators other than silica lay 0.5 eV too low on silicon, on average, and 0.5 eV too high on germanium. Barriers for holes were 0.7 eV too high on average, and Al₂O₃'s and HfO₂'s on silicon 0.9 to 2.3 eV too high. Nine of the alloy channels weren't compared, SiGe among them. The channel's gap, which the barrier for electrons subtracts, is unchecked, as are the density, the permittivity and the bonds.", "properties": {}}, "caveats": ["The potential feels no long-range field, and it sets where the ions near the interface end up, and so the interface's dipole. Melting eight pairs again in r²SCAN moved their mean barriers by up to 0.7 eV, and the standard errors leave that out.", "A stack has a gap if r²SCAN gives it over 0.3 eV at its one k-point. The others are averaged in, and the mean is unsound if they are the majority.", "By our own rule, a cell is partly crystallised if its cations' strongest Bragg peak is over half a perfect crystal's. Glassy ones have 0.15 to 0.4 of it, and some lie between.", "The hybrid's gaps of these glasses can miss those of real films by about 2 eV either way. Silica's is 9.9 eV against a measured 8.9 (Afanas'ev and Stesmans, 2000)."], "against_photoemission": "This very pair wasn't compared. In the check's Al₂O₃ on GaAs, the insulator's conduction edge over the channel's valence edge is 0.12 eV below one group's measured value, and the barrier for holes is 1.19 eV above what follows from that group's gap of the insulator. This design may miss by another amount.", "this_stack": {"electron_barrier_ev": 2.421, "hole_barrier_ev": 4.488, "r2scan_gap_at_one_k_point_ev": 1.504}, "mean_of_all_stacks": {"electron_barrier_ev": 2.93, "hole_barrier_ev": 3.979, "percent_with_a_gap": 100.0}, "partly_crystallised": false, "strongest_bragg_peak_of_the_cations": 0.163, "mean_atom_of_the_channel_faces": {"bonds_to_insulator_anions": 2.062, "bonds_to_insulator_cations": 0.438, "bonds_along_the_face": 0.0, "share_with_under_four_bonds": 0.062}, "largest_force_left_ev_angstrom": 0.226, "quench_ps": 13.8, "structure_from_learned_potential": {"lattice_angstrom": [[11.336, 0.0, 0.0], [0.0, 11.336, 0.0], [0.0, 0.0, 34.015]], "sites_fractional": [["Ga", 0.9828, 0.9916, 0.4151], ["Ga", 0.2694, 0.2602, 0.4124], ["Ga", 0.0441, 0.5448, 0.4127], ["Ga", 0.2636, 0.7512, 0.4151], ["Ga", 0.4868, 0.9767, 0.4127], ["Ga", 0.7449, 0.2712, 0.4211], ["Ga", 0.4682, 0.4914, 0.4205], ["Ga", 0.7789, 0.7615, 0.4392], ["As", 0.1287, 0.3782, 0.3748], ["As", 0.3804, 0.1216, 0.3728], ["As", 0.1262, 0.8772, 0.376], ["As", 0.376, 0.6242, 0.3721], ["As", 0.6194, 0.3871, 0.378], ["As", 0.8671, 0.1335, 0.3783], ["As", 0.6418, 0.8642, 0.3823], ["As", 0.8752, 0.6384, 0.3816], ["Ga", 0.999, 0.2505, 0.3347], ["Ga", 0.2489, 0.9991, 0.333], ["Ga", 0.9991, 0.7533, 0.3348], ["Ga", 0.2506, 0.5005, 0.3318], ["Ga", 0.5059, 0.2557, 0.3341], ["Ga", 0.7493, 0.0001, 0.336], ["Ga", 0.508, 0.7513, 0.3351], ["Ga", 0.752, 0.5054, 0.3367], ["As", 0.125, 0.125, 0.2916], ["As", 0.375, 0.375, 0.2916], ["As", 0.125, 0.625, 0.2916], ["As", 0.375, 0.875, 0.2916], ["As", 0.625, 0.125, 0.2916], ["As", 0.875, 0.375, 0.2916], ["As", 0.625, 0.625, 0.2916], ["As", 0.875, 0.875, 0.2916], ["Ga", 0.0, 0.0, 0.25], ["Ga", 0.25, 0.25, 0.25], ["Ga", 0.0, 0.5, 0.25], ["Ga", 0.25, 0.75, 0.25], ["Ga", 0.5, 0.0, 0.25], ["Ga", 0.75, 0.25, 0.25], ["Ga", 0.5, 0.5, 0.25], ["Ga", 0.75, 0.75, 0.25], ["As", 0.125, 0.375, 0.2083], ["As", 0.375, 0.125, 0.2083], ["As", 0.125, 0.875, 0.2083], ["As", 0.375, 0.625, 0.2083], ["As", 0.625, 0.375, 0.2083], ["As", 0.875, 0.125, 0.2083], ["As", 0.625, 0.875, 0.2083], ["As", 0.875, 0.625, 0.2083], ["Ga", 0.0, 0.25, 0.1666], ["Ga", 0.25, 0.0, 0.1666], ["Ga", 0.0, 0.75, 0.1666], ["Ga", 0.25, 0.5, 0.1666], ["Ga", 0.5, 0.25, 0.1666], ["Ga", 0.75, 0.0, 0.1666], ["Ga", 0.5, 0.75, 0.1666], ["Ga", 0.75, 0.5, 0.1666], ["As", 0.125, 0.125, 0.125], ["As", 0.375, 0.375, 0.125], ["As", 0.125, 0.625, 0.125], ["As", 0.375, 0.875, 0.125], ["As", 0.625, 0.125, 0.125], ["As", 0.875, 0.375, 0.125], ["As", 0.625, 0.625, 0.125], ["As", 0.875, 0.875, 0.125], ["Ga", 0.9958, 0.0075, 0.0814], ["Ga", 0.2501, 0.2535, 0.0834], ["Ga", 0.9987, 0.5042, 0.0859], ["Ga", 0.248, 0.7503, 0.0823], ["Ga", 0.4848, 0.0128, 0.0842], ["Ga", 0.7599, 0.2385, 0.0834], ["Ga", 0.5073, 0.4914, 0.0848], ["Ga", 0.7488, 0.7495, 0.0862], ["As", 0.1194, 0.3853, 0.0421], ["As", 0.3862, 0.1547, 0.0408], ["As", 0.1404, 0.9009, 0.0399], ["As", 0.3675, 0.5958, 0.0445], ["As", 0.6461, 0.3734, 0.043], ["As", 0.8818, 0.1354, 0.036], ["As", 0.6198, 0.8791, 0.0488], ["As", 0.8807, 0.6314, 0.0463], ["Ga", 0.0437, 0.2975, 0.982], ["Ga", 0.2331, 0.079, 0.9978], ["Ga", 0.9836, 0.7916, 0.0122], ["Ga", 0.2287, 0.4989, 0.9924], ["Ga", 0.5695, 0.2522, 0.9901], ["Ga", 0.7412, 0.9999, 0.0062], ["Ga", 0.4767, 0.7541, 0.0211], ["Ga", 0.7948, 0.4776, 0.0017], ["Si", 0.9044, 0.3975, 0.624], ["O", 0.6886, 0.9273, 0.7901], ["O", 0.7883, 0.1283, 0.6613], ["O", 0.5019, 0.1119, 0.8917], ["Al", 0.0496, 0.5571, 0.863], ["O", 0.1773, 0.9119, 0.5651], ["O", 0.3966, 0.6912, 0.8962], ["O", 0.2508, 0.2072, 0.4633], ["Al", 0.061, 0.0251, 0.5644], ["O", 0.7022, 0.2064, 0.9082], ["O", 0.747, 0.8374, 0.5628], ["O", 0.9688, 0.4372, 0.6644], ["O", 0.572, 0.7853, 0.8515], ["Al", 0.678, 0.2453, 0.7935], ["O", 0.9401, 0.4967, 0.5924], ["Si", 0.3473, 0.0396, 0.7732], ["Al", 0.981, 0.5909, 0.7523], ["O", 0.7328, 0.7406, 0.7052], ["O", 0.7892, 0.5916, 0.9602], ["O", 0.893, 0.8574, 0.6425], ["O", 0.6505, 0.1419, 0.7566], ["Al", 0.4014, 0.8917, 0.6622], ["O", 0.1182, 0.8085, 0.4989], ["O", 0.4952, 0.5487, 0.6272], ["O", 0.6695, 0.9096, 0.6458], ["O", 0.9207, 0.5996, 0.8906], ["O", 0.3421, 0.0199, 0.9573], ["O", 0.5296, 0.3532, 0.8864], ["O", 0.6427, 0.3691, 0.9577], ["Al", 0.3877, 0.9359, 0.4827], ["O", 0.2846, 0.9658, 0.8075], ["O", 0.3742, 0.1733, 0.787], ["Si", 0.615, 0.1141, 0.4897], ["Si", 0.2823, 0.6149, 0.911], ["O", 0.9733, 0.8387, 0.8957], ["O", 0.4944, 0.6115, 0.5412], ["Si", 0.691, 0.6303, 0.7344], ["O", 0.723, 0.0323, 0.5029], ["O", 0.9984, 0.7281, 0.961], ["O", 0.7048, 0.5992, 0.5724], ["O", 0.1688, 0.6329, 0.4392], ["O", 0.9492, 0.9502, 0.5342], ["O", 0.3827, 0.3564, 0.437], ["O", 0.9429, 0.2637, 0.6121], ["Al", 0.4897, 0.6103, 0.6749], ["Al", 0.1162, 0.1576, 0.4879], ["O", 0.6883, 0.9822, 0.8876], ["Si", 0.4103, 0.3102, 0.7839], ["O", 0.4436, 0.178, 0.5952], ["O", 0.1194, 0.8227, 0.6312], ["Si", 0.836, 0.3995, 0.7481], ["O", 0.9797, 0.4297, 0.7466], ["O", 0.3573, 0.245, 0.5262], ["Al", 0.8339, 0.7421, 0.956], ["O", 0.2757, 0.4554, 0.5907], ["Al", 0.2318, 0.5663, 0.5605], ["Si", 0.9364, 0.3794, 0.4774], ["Al", 0.4871, 0.4251, 0.8404], ["O", 0.9021, 0.4184, 0.522], ["O", 0.7633, 0.3845, 0.6333], ["O", 0.3715, 0.8703, 0.4354], ["Al", 0.8872, 0.1279, 0.6205], ["Al", 0.1906, 0.9099, 0.7182], ["O", 0.0836, 0.8186, 0.8222], ["O", 0.3436, 0.7322, 0.8229], ["O", 0.7198, 0.7344, 0.4866], ["O", 0.2723, 0.2585, 0.8952], ["O", 0.6149, 0.0826, 0.9785], ["O", 0.4509, 0.2211, 0.9533], ["O", 0.7785, 0.3284, 0.7138], ["Al", 0.402, 0.4226, 0.6134], ["O", 0.3931, 0.3331, 0.6566], ["Si", 0.6153, 0.0068, 0.7602], ["O", 0.8388, 0.7643, 0.8295], ["O", 0.6495, 0.683, 0.7759], ["O", 0.8315, 0.8609, 0.9892], ["Si", 0.3522, 0.8783, 0.9464], ["Al", 0.9999, 0.9001, 0.4873], ["O", 0.9445, 0.7391, 0.7606], ["Al", 0.0904, 0.7789, 0.9202], ["O", 0.4711, 0.6056, 0.459], ["O", 0.0107, 0.6019, 0.8139], ["O", 0.2531, 0.0019, 0.4973], ["O", 0.5095, 0.0233, 0.4712], ["O", 0.3055, 0.4798, 0.8978], ["O", 0.5924, 0.5634, 0.7096], ["O", 0.1664, 0.3878, 0.9519], ["O", 0.8002, 0.0359, 0.5894], ["O", 0.7554, 0.431, 0.8937], ["O", 0.6429, 0.1933, 0.4525], ["O", 0.0196, 0.0305, 0.6171], ["O", 0.6462, 0.9584, 0.7133], ["Si", 0.4709, 0.2497, 0.5547], ["O", 0.4715, 0.0338, 0.665], ["Si", 0.4287, 0.5663, 0.5027], ["Al", 0.1565, 0.547, 0.486], ["Al", 0.8647, 0.7482, 0.8802], ["O", 0.0134, 0.4993, 0.4638], ["O", 0.2052, 0.7845, 0.7533], ["Al", 0.5715, 0.5372, 0.5773], ["O", 0.1076, 0.1513, 0.976], ["O", 0.2594, 0.617, 0.9578], ["O", 0.8233, 0.3812, 0.4487], ["O", 0.3474, 0.5722, 0.6962], ["O", 0.4912, 0.8977, 0.9271], ["O", 0.2291, 0.8435, 0.9268], ["Al", 0.2311, 0.8239, 0.8039], ["Si", 0.9518, 0.5316, 0.5466], ["O", 0.3757, 0.8099, 0.9861], ["O", 0.2464, 0.6945, 0.5862], ["O", 0.2103, 0.4047, 0.4889], ["O", 0.3461, 0.8858, 0.616], ["Al", 0.7313, 0.2819, 0.6687], ["O", 0.7422, 0.7674, 0.9128], ["Si", 0.0223, 0.9115, 0.6482], ["O", 0.5148, 0.7772, 0.6775], ["O", 0.3589, 0.8281, 0.5187], ["Al", 0.7529, 0.6958, 0.536], ["O", 0.9009, 0.6574, 0.5344], ["O", 0.5502, 0.3345, 0.8015], ["Si", 0.4502, 0.6935, 0.8503], ["O", 0.0079, 0.2604, 0.4728], ["O", 0.0936, 0.5492, 0.5368], ["Si", 0.9742, 0.7461, 0.8061], ["O", 0.5122, 0.3801, 0.5768], ["O", 0.5143, 0.5716, 0.8426], ["Si", 0.6461, 0.1125, 0.8771], ["Al", 0.3333, 0.4024, 0.7001], ["Al", 0.421, 0.246, 0.9031], ["O", 0.0489, 0.0308, 0.463], ["Al", 0.2387, 0.6793, 0.7134], ["Al", 0.4927, 0.0642, 0.9445], ["Al", 0.6161, 0.8539, 0.8974], ["O", 0.3515, 0.3832, 0.8202], ["O", 0.411, 0.3615, 0.7409], ["O", 0.2892, 0.6021, 0.5116], ["O", 0.1526, 0.6533, 0.8906], ["O", 0.088, 0.4169, 0.8789], ["O", 0.672, 0.1564, 0.8345], ["O", 0.0622, 0.9421, 0.6924], ["Si", 0.2255, 0.8774, 0.5193], ["O", 0.0989, 0.1431, 0.5385], ["O", 0.8098, 0.5485, 0.7438], ["Al", 0.6852, 0.7893, 0.8095], ["O", 0.7941, 0.3459, 0.7891], ["O", 0.2873, 0.8171, 0.6891], ["O", 0.1041, 0.5932, 0.7179], ["Al", 0.6412, 0.0616, 0.6695], ["O", 0.4769, 0.9793, 0.7644], ["Al", 0.8576, 0.4948, 0.9246], ["Al", 0.0693, 0.44, 0.7006], ["Al", 0.7816, 0.8889, 0.6099], ["Si", 0.6465, 0.8351, 0.6864], ["Si", 0.2026, 0.3778, 0.9041], ["Si", 0.6609, 0.3428, 0.9115], ["Si", 0.3296, 0.3306, 0.4867], ["Al", 0.4539, 0.1877, 0.6454], ["O", 0.4381, 0.4236, 0.5018], ["O", 0.9051, 0.8679, 0.4472], ["O", 0.5755, 0.1862, 0.5292], ["O", 0.5925, 0.2116, 0.6677], ["O", 0.1919, 0.3608, 0.703], ["O", 0.269, 0.0305, 0.7337], ["Al", 0.7964, 0.9728, 0.5409], ["O", 0.9119, 0.4004, 0.9653], ["Si", 0.2294, 0.8225, 0.6011]]}, "structure_after_r2scan": {"lattice_angstrom": [[11.336, 0.0, 0.0], [0.0, 11.336, 0.0], [0.0, 0.0, 34.015]], "sites_fractional": [["Ga", 0.9788, 0.9867, 0.4114], ["Ga", 0.2659, 0.2562, 0.4085], ["Ga", 0.0417, 0.5402, 0.4101], ["Ga", 0.2603, 0.7482, 0.4123], ["Ga", 0.4836, 0.9752, 0.4096], ["Ga", 0.7471, 0.265, 0.4175], ["Ga", 0.4679, 0.488, 0.4186], ["Ga", 0.7741, 0.7556, 0.4344], ["As", 0.1265, 0.3764, 0.3727], ["As", 0.3793, 0.1193, 0.3703], ["As", 0.1242, 0.8746, 0.374], ["As", 0.3758, 0.6213, 0.3706], ["As", 0.62, 0.3856, 0.377], ["As", 0.8673, 0.131, 0.3757], ["As", 0.6394, 0.8624, 0.3806], ["As", 0.8738, 0.6336, 0.3794], ["Ga", 0.9982, 0.2487, 0.3334], ["Ga", 0.2472, 0.9971, 0.3319], ["Ga", 0.9973, 0.7503, 0.3338], ["Ga", 0.2497, 0.4993, 0.331], ["Ga", 0.5061, 0.2554, 0.3334], ["Ga", 0.7475, 0.998, 0.3349], ["Ga", 0.5064, 0.7506, 0.3343], ["Ga", 0.7514, 0.5029, 0.3356], ["As", 0.125, 0.125, 0.2916], ["As", 0.375, 0.375, 0.2916], ["As", 0.125, 0.625, 0.2916], ["As", 0.375, 0.875, 0.2916], ["As", 0.625, 0.125, 0.2916], ["As", 0.875, 0.375, 0.2916], ["As", 0.625, 0.625, 0.2916], ["As", 0.875, 0.875, 0.2916], ["Ga", 0.0, 0.0, 0.25], ["Ga", 0.25, 0.25, 0.25], ["Ga", 0.0, 0.5, 0.25], ["Ga", 0.25, 0.75, 0.25], ["Ga", 0.5, 0.0, 0.25], ["Ga", 0.75, 0.25, 0.25], ["Ga", 0.5, 0.5, 0.25], ["Ga", 0.75, 0.75, 0.25], ["As", 0.125, 0.375, 0.2083], ["As", 0.375, 0.125, 0.2083], ["As", 0.125, 0.875, 0.2083], ["As", 0.375, 0.625, 0.2083], ["As", 0.625, 0.375, 0.2083], ["As", 0.875, 0.125, 0.2083], ["As", 0.625, 0.875, 0.2083], ["As", 0.875, 0.625, 0.2083], ["Ga", 0.0, 0.25, 0.1666], ["Ga", 0.25, 0.0, 0.1666], ["Ga", 0.0, 0.75, 0.1666], ["Ga", 0.25, 0.5, 0.1666], ["Ga", 0.5, 0.25, 0.1666], ["Ga", 0.75, 0.0, 0.1666], ["Ga", 0.5, 0.75, 0.1666], ["Ga", 0.75, 0.5, 0.1666], ["As", 0.125, 0.125, 0.125], ["As", 0.375, 0.375, 0.125], ["As", 0.125, 0.625, 0.125], ["As", 0.375, 0.875, 0.125], ["As", 0.625, 0.125, 0.125], ["As", 0.875, 0.375, 0.125], ["As", 0.625, 0.625, 0.125], ["As", 0.875, 0.875, 0.125], ["Ga", 0.9946, 0.0082, 0.0804], ["Ga", 0.2513, 0.2522, 0.0829], ["Ga", 0.0003, 0.5026, 0.0856], ["Ga", 0.2468, 0.75, 0.082], ["Ga", 0.4865, 0.0111, 0.0838], ["Ga", 0.7566, 0.2416, 0.0821], ["Ga", 0.5067, 0.4911, 0.0841], ["Ga", 0.7477, 0.7497, 0.0858], ["As", 0.1164, 0.3794, 0.0412], ["As", 0.3829, 0.1481, 0.0386], ["As", 0.1367, 0.8984, 0.0378], ["As", 0.3609, 0.591, 0.0439], ["As", 0.639, 0.3712, 0.04], ["As", 0.8753, 0.1327, 0.0339], ["As", 0.6155, 0.8745, 0.047], ["As", 0.8831, 0.6335, 0.0458], ["Ga", 0.0282, 0.2863, 0.9834], ["Ga", 0.2255, 0.0705, 0.996], ["Ga", 0.9769, 0.7944, 0.0083], ["Ga", 0.2255, 0.4869, 0.9906], ["Ga", 0.5501, 0.2434, 0.988], ["Ga", 0.7318, 0.9963, 0.0034], ["Ga", 0.4713, 0.7479, 0.0201], ["Ga", 0.7933, 0.4819, 0.0043], ["Si", 0.8917, 0.3718, 0.6143], ["O", 0.6777, 0.9028, 0.7832], ["O", 0.7749, 0.1141, 0.6545], ["O", 0.4845, 0.0981, 0.8874], ["Al", 0.0307, 0.5375, 0.8671], ["O", 0.164, 0.901, 0.5602], ["O", 0.3818, 0.671, 0.8883], ["O", 0.2492, 0.2017, 0.4589], ["Al", 0.0488, 0.0143, 0.5604], ["O", 0.6828, 0.1985, 0.9017], ["O", 0.7406, 0.8152, 0.5588], ["O", 0.9577, 0.3795, 0.6564], ["O", 0.5625, 0.7598, 0.8468], ["Al", 0.6552, 0.2292, 0.7881], ["O", 0.9388, 0.4823, 0.589], ["Si", 0.3375, 0.015, 0.7518], ["Al", 0.9434, 0.5764, 0.7303], ["O", 0.7062, 0.7266, 0.6987], ["O", 0.7695, 0.5879, 0.9608], ["O", 0.8757, 0.8471, 0.641], ["O", 0.6326, 0.1227, 0.7517], ["Al", 0.369, 0.8978, 0.6634], ["O", 0.1149, 0.8024, 0.4932], ["O", 0.4865, 0.5373, 0.6219], ["O", 0.653, 0.8931, 0.6398], ["O", 0.9025, 0.5859, 0.8932], ["O", 0.3322, 0.0058, 0.955], ["O", 0.5054, 0.339, 0.8798], ["O", 0.6112, 0.3567, 0.9527], ["Al", 0.3796, 0.9346, 0.4787], ["O", 0.2268, 0.9357, 0.7689], ["O", 0.342, 0.1489, 0.767], ["Si", 0.6129, 0.1048, 0.4844], ["Si", 0.2737, 0.5943, 0.9071], ["O", 0.9718, 0.8192, 0.8868], ["O", 0.4883, 0.6058, 0.5389], ["Si", 0.663, 0.6163, 0.7274], ["O", 0.7113, 0.0138, 0.4989], ["O", 0.9854, 0.7276, 0.9574], ["O", 0.7036, 0.5729, 0.5649], ["O", 0.1654, 0.6288, 0.4357], ["O", 0.9397, 0.9378, 0.5295], ["O", 0.3843, 0.3489, 0.4325], ["O", 0.9172, 0.2413, 0.5966], ["Al", 0.4619, 0.6039, 0.6682], ["Al", 0.1177, 0.1455, 0.4847], ["O", 0.6698, 0.9685, 0.8812], ["Si", 0.3862, 0.2856, 0.7736], ["O", 0.4433, 0.1629, 0.5866], ["O", 0.0908, 0.8022, 0.6228], ["Si", 0.8108, 0.3834, 0.7403], ["O", 0.9539, 0.4165, 0.7375], ["O", 0.3559, 0.2404, 0.5201], ["Al", 0.8204, 0.7355, 0.9542], ["O", 0.2666, 0.452, 0.5863], ["Al", 0.2304, 0.5686, 0.5577], ["Si", 0.9397, 0.3699, 0.4739], ["Al", 0.4505, 0.4021, 0.8331], ["O", 0.9074, 0.405, 0.519], ["O", 0.7509, 0.371, 0.625], ["O", 0.3662, 0.8698, 0.4313], ["Al", 0.871, 0.1091, 0.6137], ["Al", 0.1822, 0.8744, 0.7154], ["O", 0.067, 0.7989, 0.8109], ["O", 0.3352, 0.7441, 0.8163], ["O", 0.7198, 0.7233, 0.4821], ["O", 0.2536, 0.24, 0.8923], ["O", 0.6051, 0.0732, 0.9741], ["O", 0.4345, 0.2059, 0.9496], ["O", 0.76, 0.3049, 0.7069], ["Al", 0.3925, 0.4124, 0.6077], ["O", 0.3756, 0.3133, 0.6481], ["Si", 0.6035, 0.9863, 0.7552], ["O", 0.8245, 0.7409, 0.8256], ["O", 0.6378, 0.661, 0.7709], ["O", 0.8223, 0.859, 0.9856], ["Si", 0.3425, 0.8648, 0.9443], ["Al", 0.9937, 0.8917, 0.4827], ["O", 0.9245, 0.6997, 0.7574], ["Al", 0.081, 0.7668, 0.9165], ["O", 0.4678, 0.6059, 0.4562], ["O", 0.9971, 0.5824, 0.8201], ["O", 0.244, 0.9984, 0.4934], ["O", 0.5006, 0.022, 0.467], ["O", 0.2879, 0.4595, 0.8915], ["O", 0.5585, 0.5548, 0.7043], ["O", 0.1563, 0.3769, 0.9508], ["O", 0.7854, 0.0147, 0.5841], ["O", 0.731, 0.4258, 0.8922], ["O", 0.6476, 0.1742, 0.4456], ["O", 0.0054, 0.016, 0.6135], ["O", 0.626, 0.9453, 0.7074], ["Si", 0.4701, 0.2421, 0.5482], ["O", 0.4678, 0.0247, 0.6558], ["Si", 0.4249, 0.5639, 0.4996], ["Al", 0.1539, 0.5439, 0.4828], ["Al", 0.8551, 0.7323, 0.8768], ["O", 0.011, 0.4939, 0.4609], ["O", 0.1853, 0.729, 0.7443], ["Al", 0.5665, 0.5243, 0.573], ["O", 0.1017, 0.1454, 0.974], ["O", 0.2702, 0.5947, 0.9541], ["O", 0.8247, 0.373, 0.4459], ["O", 0.3224, 0.5444, 0.6852], ["O", 0.4785, 0.8829, 0.9224], ["O", 0.2213, 0.8273, 0.9239], ["Al", 0.2086, 0.792, 0.7916], ["Si", 0.9523, 0.5204, 0.5433], ["O", 0.3706, 0.7962, 0.9835], ["O", 0.2544, 0.6957, 0.5841], ["O", 0.2109, 0.4035, 0.4818], ["O", 0.3069, 0.9058, 0.6175], ["Al", 0.7193, 0.2682, 0.6605], ["O", 0.7338, 0.7603, 0.9094], ["Si", 0.0079, 0.8959, 0.6448], ["O", 0.4874, 0.7707, 0.6728], ["O", 0.3527, 0.8262, 0.5145], ["Al", 0.7501, 0.6774, 0.5308], ["O", 0.8991, 0.6442, 0.5302], ["O", 0.5201, 0.3062, 0.7955], ["Si", 0.4328, 0.6793, 0.8427], ["O", 0.0126, 0.2524, 0.4679], ["O", 0.0933, 0.5446, 0.5339], ["Si", 0.9607, 0.7102, 0.8027], ["O", 0.5042, 0.3709, 0.5716], ["O", 0.4734, 0.5507, 0.8299], ["Si", 0.6278, 0.1, 0.8721], ["Al", 0.3179, 0.3802, 0.692], ["Al", 0.4022, 0.2301, 0.9001], ["O", 0.043, 0.0234, 0.4593], ["Al", 0.2088, 0.6458, 0.7001], ["Al", 0.4812, 0.0519, 0.9415], ["Al", 0.6031, 0.8382, 0.8928], ["O", 0.3205, 0.3511, 0.81], ["O", 0.402, 0.3458, 0.7321], ["O", 0.2856, 0.5996, 0.5084], ["O", 0.1399, 0.6337, 0.8911], ["O", 0.0672, 0.3949, 0.8796], ["O", 0.6539, 0.1403, 0.8289], ["O", 0.0566, 0.9197, 0.6887], ["Si", 0.2185, 0.8724, 0.5154], ["O", 0.092, 0.131, 0.5348], ["O", 0.7826, 0.5301, 0.7288], ["Al", 0.6759, 0.7665, 0.8049], ["O", 0.7635, 0.3384, 0.7815], ["O", 0.2606, 0.78, 0.6799], ["O", 0.0689, 0.569, 0.6989], ["Al", 0.6268, 0.0499, 0.6625], ["O", 0.464, 0.956, 0.7618], ["Al", 0.8301, 0.4849, 0.9257], ["Al", 0.0511, 0.4057, 0.6932], ["Al", 0.7685, 0.8701, 0.6059], ["Si", 0.621, 0.8233, 0.6801], ["Si", 0.1852, 0.3592, 0.9032], ["Si", 0.6357, 0.3331, 0.9071], ["Si", 0.3285, 0.3267, 0.4812], ["Al", 0.4453, 0.1728, 0.6367], ["O", 0.436, 0.4213, 0.4968], ["O", 0.9003, 0.8614, 0.442], ["O", 0.5771, 0.1872, 0.5219], ["O", 0.5809, 0.2028, 0.6596], ["O", 0.1783, 0.337, 0.7005], ["O", 0.3039, 0.9833, 0.7056], ["Al", 0.7858, 0.9508, 0.5361], ["O", 0.8956, 0.3968, 0.9657], ["Si", 0.2126, 0.8194, 0.5988]]}, "definitions": "The barrier for holes is the channel's valence edge less the insulator's, and that for electrons is the insulator's conduction edge less the channel's. By our own rule, the glass's valence edge passes over one filled level for every 20 anions, which in oxides usually puts it 0.2 to 0.7 eV under the highest, and with nitrogen can put it further. Its conduction edge passes over up to as many empty levels that are spread over fewer than ten atoms.", "run_times": ["r²SCAN and HSE06 on the channel's crystal in our DFT code (8 atoms): 46 s on 16 vCPUs (Intel Xeon).", "melt, quench and vibrations of the glass with PET-MAD, 6 runs (116 atoms): 2,317 to 2,415 s each on 4 vCPUs (AMD EPYC).", "r²SCAN relaxation of the glass in our DFT code, 6 runs (116 atoms): 118 to 211 s each on 16 vCPUs (AMD EPYC, Intel Xeon).", "levels of the glass in our DFT code, once with HSE06 and twice with dielectric-dependent PBE0, 6 runs (116 atoms): 167 to 314 s each on 16 vCPUs (AMD EPYC, Intel Xeon).", "melt and quench of the insulator on the channel with PET-MAD, 10 runs (254 atoms): 567 to 1,715 s each on 16 vCPUs (AMD EPYC, Intel Xeon).", "r²SCAN relaxation of the stack in our DFT code, 10 runs (254 atoms): 261 to 694 s each on 16 vCPUs (Intel Xeon)."]}